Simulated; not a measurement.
{"formula": "Rb3H3As2O8", "space_group": "P1", "property": "spin–orbit splittings at the band edges", "method": {"name": "r²SCAN with spin–orbit coupling", "program": "dft", "known_error": "In our tests on 11 semiconductors with no atom heavier than tellurium, r²SCAN's split-off energies were typically 5% under the measured ones (in Carrier and Wei, arXiv:cond-mat/0403409), while its gaps are usually too narrow, and its spin splittings have had only one test against measurement (Sakano et al., arXiv:1205.3005)."}, "notes": ["The bands, and so the gap, were made self-consistent with spin–orbit coupling, with no atom moved.", "The remaining notes are on the crystal's structure and ground state.", "The gap in r²SCAN is typically 20 to 30% too narrow, by our tests."], "values": {"r²SCAN_gap_without_the_coupling_eV": 4.62, "r²SCAN_gap_with_the_coupling_eV": 4.62, "valence_top_at": "Γ", "conduction_bottom_at": "Γ", "valence_spin_splitting_meV": 0, "valence_spin_splitting_coefficient_α_eV_Å": "under 0.05", "conduction_spin_splitting_meV": 0, "conduction_spin_splitting_coefficient_α_eV_Å": "under 0.05"}, "structure": {"cell": {"a": 6.185, "b": 6.317, "c": 7.747, "alpha": 72.34, "beta": 90.75, "gamma": 60.29}, "sites": [["Rb", "1a", 0, 0, 0], ["Rb", "1a", 0.2175, 0.542, 0.6271], ["Rb", "1a", 0.4431, 0.0767, 0.2543], ["H", "1a", 0.4926, 0.5406, 0.0724], ["H", "1a", 0.7411, 0.5027, 0.6222], ["H", "1a", 0.9418, 0.5463, 0.1636], ["As", "1a", 0.6415, 0.7398, 0.8538], ["As", "1a", 0.7967, 0.3481, 0.3839], ["O", "1a", 0.4809, 0.0169, 0.8928], ["O", "1a", 0.4884, 0.5299, 0.2843], ["O", "1a", 0.5006, 0.5528, 0.9403], ["O", "1a", 0.6279, 0.7599, 0.6324], ["O", "1a", 0.8258, 0.3152, 0.6139], ["O", "1a", 0.9382, 0.5303, 0.301], ["O", "1a", 0.947, 0.5553, 0.9688], ["O", "1a", 0.9558, 0.064, 0.357]], "relaxed_in": "r²SCAN", "starting_structure": "a guess, made by putting other elements into another crystal's structure, and relaxing or resizing it with learned potentials"}, "ground_state": {"method": "r²SCAN", "program": "dft", "energy_above_hull_meV_per_atom": 0, "magnetic_order": "none"}, "notes_on_the_results": {"notes": ["Without the coupling, neither edge is a threefold level that lies clear of the other bands, so no split-off energy is given.", "Spins at the valence edge: the band's two branches lie within 1 meV of each other. Near Γ they have no splitting that is linear in k, or one with a coefficient under 0.05 eV Å. The fit gives about 0.008, which is too small to be resolved here.", "Spins at the conduction edge: the band's two branches lie within 1 meV of each other. Near Γ they have no splitting that is linear in k, or one with a coefficient under 0.05 eV Å."]}, "run_times": {"this_property": ["r²SCAN+SOC single point with band energies (16 atoms, 48 k-points, with a search for the band edges over many further k-points): 57 s on 16 vCPUs (AMD EPYC)."]}}